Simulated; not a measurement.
{"formula": "RbCdPuBr6", "space_group": "P-31c", "property": "magnetic ground state among collinear orders", "method": {"name": "r²SCAN+U (U = 1 eV on Pu)", "program": "dft", "known_error": "Our tests don't give its error for the magnetic order of a compound of Np or Pu, and it can choose the wrong order, or give one to a crystal that really has none."}, "notes": ["The moments are spins alone, and a site's is that within a sphere whose radius is about 0.4 of its atom's shortest bond.", "The values with spin–orbit coupling rest on a further run, with no atom moved and the spins started along c. All the others leave it out. A small change in an actinide's spin doesn't show that the coupling matters little.", "The moments on plutonium are the spins alone, without the orbital moment, which opposes the spin and is usually as large or larger. The real moments on plutonium, and their order, may be quite different, or they may vanish. With five 5f electrons plutonium's real moment is about 1 μB at most, and with six it is zero, so a larger spin here doesn't mean a larger real moment.", "With spin–orbit coupling a gap in r²SCAN+U is usually too narrow, so it needn't be nearer the real one than the gap without."], "caution": "Some of these results are doubtful; see the notes after them.", "values": {"magnetic_order": "ferromagnetic", "kind_of_order_is_decided_in_this_method": false, "net_moment_μB_per_formula_unit": 5.0, "magnetisation_T": 0.17, "site_moments_μB": {"Pu": 4.81}, "with_spin_orbit": {"sizes_of_spin_moments_μB": {"Pu": 4.65}, "net_spin_moment_μB_per_formula_unit": 4.86}, "without_it_on_the_same_k_points": {"sizes_of_spin_moments_μB": {"Pu": 4.81}, "net_spin_moment_μB_per_formula_unit": 5.0}, "list_of_orders": [{"order": "parallel spins", "energy_meV_per_magnetic_atom": 0}, {"order": "spins opposed in none of the Pu–Pu pairs at 7.36 Å and half at 8.62 Å", "energy_meV_per_magnetic_atom": 0.0}, {"order": "spins opposed in none of the Pu–Pu pairs at 7.36 Å and all at 8.62 Å", "energy_meV_per_magnetic_atom": 0.0}, {"order": "spins opposed in 2/3 of the Pu–Pu pairs at 7.36 Å and half at 8.62 Å", "energy_meV_per_magnetic_atom": 0.1}]}, "structure": {"cell": {"a": 7.36, "c": 15.017}, "sites": [["Rb", "2b", 0, 0, 0], ["Cd", "2c", "1/3", "2/3", 0.25], ["Pu", "2d", "2/3", "1/3", 0.25], ["Br", "12i", 0.0104, 0.3744, 0.1416]], "relaxed_in": "r²SCAN+U (U = 1 eV on Pu)", "starting_structure": "a calculated one from the Alexandria database"}, "ground_state": {"method": "r²SCAN+U", "program": "dft", "energy_above_hull_meV_per_atom": 23}, "notes_on_the_results": {"notes": ["By their coarse meshes of k-points, the list's energies can be several meV off.", "The magnetic order is undecided, since the lowest states are too close to rank with confidence. One of them has opposed spins and no net moment, and the values are for another. The spins lie 7.4 Å or more apart and hardly couple, so they would be paramagnetic at all but the lowest temperatures.", "This is the lowest state found from nine collinear starts. The list's distances and energies, per Pu, are from rougher runs with fewer k-points, on the structure relaxed from parallel spins. With the full k-points, and relaxed only where that promised a gain, the best other state (spins opposed in none of the pairs at 7.36 Å and all at 8.62 Å) lies within 0.1 meV per Pu of it. The list leaves out further states, from +0.1 up.", "An order of the f orbitals shifts atoms by up to 0.03 Å, which is averaged out in the structure that is given.", "The electrons with a U may settle in several states, and this is the lowest that a search found in this cell. The orbitals with a U have less symmetry than the starting structure, and the atoms were free to follow. A run that starts from free atoms' orbitals, with high parallel spins, ends instead in a metal. That lies 55 meV per atom above the lowest state that a search of the orbitals finds, with both on a starting guess that a learned potential had relaxed and DFT hadn't."]}}